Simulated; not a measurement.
{"formula": "Pb2ZrTiO6", "space_group": "P4mm", "property": "second-order optical susceptibility", "method": {"name": "r²SCAN perturbation theory to third order, for the electrons at low frequency with the ions held", "program": "The DFT code, with our own scripts for the figures over directions", "known_error": "In our tests on 17 crystals with gaps over 1.5 eV in r²SCAN, a main entry was typically 15% from the one measured with infrared light and at worst 3 times it, in NaNO₂, and small entries were far rougher."}, "notes": ["The response has local fields but no excitons, and keeps r²SCAN's own gap, which is about 2.1 eV on its k-mesh, though a mesh can miss the band edges.", "d is half of χ⁽²⁾, in Voigt's notation with x, y and z along a, b and c. Symmetry, and Kleinman's at low frequency, gives the entries that aren't listed, and all change sign in the inverted crystal.", "A powder's d is Kurtz and Perry's root mean square over orientations, which ignores phase matching. The largest d is a size, without its sign.", "Miller's ratio is the powder's d over the cube of the mean linear susceptibility.", "Where a cation has a lone pair, as Pb, Bi and Sn can, r²SCAN can greatly overstate the polar distortion, as it did in PbTiO₃ and Sn₂P₂S₆.", "The tests that give the known error had no compound of Pb.", "The values leave out spin–orbit coupling.", "The remaining notes are on the crystal's structure and ground state.", "The gap in r²SCAN is typically 20 to 30% too narrow, by our tests."], "caution": "Some of these results are doubtful; see the notes after them.", "structure": {"cell": {"a": 3.999, "c": 8.565}, "sites": [["Pb", "1a", 0, 0, 0], ["Pb", "1a", 0, 0, 0.4698], ["Zr", "1b", 0.5, 0.5, 0.711], ["Ti", "1b", 0.5, 0.5, 0.2056], ["O", "1b", 0.5, 0.5, 0.4109], ["O", "1b", 0.5, 0.5, 0.9393], ["O", "2c", 0.5, 0, 0.1733], ["O", "2c", 0.5, 0, 0.6519]], "relaxed_in": "r²SCAN", "starting_structure": "a calculated one from the Materials Project"}, "values": {"powder_d_pm_per_V": 12.0, "largest_d_with_pump_and_harmonic_polarised_alike_pm_per_V": 14.1, "light_polarised_for_that_d": "at θ = 54° from z, at any φ", "d_pm_per_V": {"d31": -12.1, "d33": -0.47}, "refractive_indices_for_light_polarised": {"across c": 2.453, "along c": 2.388}, "miller_ratio_pm_per_V": 0.101}, "measured": ["Measured on PbZr0.5Ti0.5O3 (alloy, P4mm): refractive index 2.54 (film, ellipsometry at 633 nm)."], "ground_state": {"method": "r²SCAN", "program": "dft", "energy_above_hull_meV_per_atom": 37, "magnetic_order": "none"}, "notes_on_the_results": {"notes": ["A polar vibration, at 7i cm⁻¹, is too near zero to tell whether the crystal would distort.", "The remaining notes are on the crystal's structure and ground state.", "Another structure of this formula, one from the Materials Project in space group P4mm too but with its atoms arranged differently, lies 16 meV per atom below the crystal."]}, "run_times": {"this_property": ["r²SCAN DFPT Raman tensors and χ⁽²⁾ with their ground state (10 atoms, 108 k-points, further k-points of its own for the field's response): 71 s on 16 vCPUs (AMD EPYC)."]}}